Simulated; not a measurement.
{"formula": "Ba5MgAg4", "space_group": "P4/mmm", "property": "electric field gradients and quadrupole couplings", "method": {"name": "r²SCAN", "program": "dft", "known_error": "In our tests on 74 crystals, 83 quadrupole couplings of various elements lay typically 10% from the measured ones, and within 25% four times in five, though small ones can be far off."}, "notes": ["The gradients are for atoms at rest. Vzz is the tensor's principal value of largest size. A coupling is the size of eQVzz/h, for the isotope's tabulated quadrupole moment Q (Stone, IAEA, INDC(NDS)-0833, 2021). A site's number counts its element's sites in the structure's order."], "structure": {"cell": {"a": 4.112, "c": 20.97}, "sites": [["Ba", "1a", 0, 0, 0], ["Ba", "2g", 0, 0, 0.1932], ["Ba", "2g", 0, 0, 0.3853], ["Mg", "1d", 0.5, 0.5, 0.5], ["Ag", "2h", 0.5, 0.5, 0.0966], ["Ag", "2h", 0.5, 0.5, 0.291]], "relaxed_in": "r²SCAN", "starting_structure": "a calculated one from the Alexandria database"}, "values": {"sites": {"Ba1": {"Vzz_1e21_V_per_m2": 0.36, "asymmetry": 0.0, "isotope": "137Ba", "quadrupole_coupling_size_MHz": 2.06, "highest_NQR_line_MHz": 1.03}, "Ba2": {"Vzz_1e21_V_per_m2": 1.16, "asymmetry": 0.0, "isotope": "137Ba", "quadrupole_coupling_size_MHz": 6.59, "highest_NQR_line_MHz": 3.3}, "Ba3": {"Vzz_1e21_V_per_m2": -1.29, "asymmetry": 0.0, "isotope": "137Ba", "quadrupole_coupling_size_MHz": 7.37, "highest_NQR_line_MHz": 3.69}, "Mg": {"Vzz_1e21_V_per_m2": -0.12, "asymmetry": 0.0, "Vzz_axis": "along c", "isotope": "25Mg", "quadrupole_coupling_size_MHz": 0.58, "highest_NQR_line_MHz": 0.174}, "Ag1": {"Vzz_1e21_V_per_m2": 0.73, "asymmetry": 0.0}, "Ag2": {"Vzz_1e21_V_per_m2": -1.57, "asymmetry": 0.0}}}, "ground_state": {"method": "r²SCAN", "program": "dft", "energy_above_hull_meV_per_atom": 42, "magnetic_order": "none"}, "notes_on_the_results": {"notes": ["At Ba1, Ba2, Ba3, Ag1 and Ag2, a coarser mesh of k-points may change the gradient by up to a quarter, or by 0.04 × 10²¹ V/m² where it is small."]}, "run_times": {"this_property": ["r²SCAN single point with electric field gradients, 2 runs (10 atoms): 15 s (512 k-points) and 27 s (1,176 k-points) on 16 vCPUs (AMD EPYC)."]}}